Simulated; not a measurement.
{"formula": "ZnTe", "space_group": "F-43m", "property": "the optical frequencies, with the atoms that move in each", "method": {"name": "lattice dynamics at Γ, starting from the crystal as relaxed in revPBE", "program": "our DFT code", "run_in": "revPBE", "as_run": ["Our DFT code calculated the vibrations at Γ by perturbation theory in revPBE, for the relaxed crystal."], "in_general": "The harmonic frequencies at the zone centre of the primitive cell are calculated in the ground state's own method and magnetic order, for a metal or an insulator. They leave out the longitudinal shift, anharmonicity and the rest of the zone, so they can't show that a crystal is stable. Against 15 or more crystals' measurements, r²SCAN's and HSE06's highest frequency was typically 2 or 3% off, more if soft. Our DFT code gives the force constants, or VASP the forces on displaced atoms, from which our own scripts take them. The scripts impose the crystal's symmetry and the acoustic sum rule, and find the modes."}, "notes": ["Our DFT code calculated the vibrations at Γ by perturbation theory in revPBE, for the relaxed crystal."], "values": {"lowest_optical_vibration_at_Γ_in_cm⁻¹": 161, "highest_vibration_at_Γ_without_the_longitudinal_shift_in_cm⁻¹": 161}, "structure": {"cell": {"a": 6.242}, "sites": [["Zn", "4a", 0, 0, 0], ["Te", "4c", 0.25, 0.25, 0.25]], "relaxed_in": "revPBE", "starting_structure": "a measured one from the Crystallography Open Database"}, "notes_on_the_results": {"notes": ["Optical vibrations at Γ in cm⁻¹: 161 (×3). Its kinetic energy is 66% Zn and 34% Te. In a polar crystal these are the transverse frequencies.", "Each element's frequency in cm⁻¹, if one of its atoms moved in every primitive cell, all in step, with the other atoms held, as a root mean square over sites and directions: Zn 131 and Te 94. The root mean square of all the frequencies at Γ, with the three acoustic ones as zero, is 114 cm⁻¹."]}, "run_times": {"this_calculation": ["Our DFT code, revPBE DFPT Γ-point phonons with their ground state (2 atoms, 7×7×7 k-mesh): 14 s on 4 vCPUs (Intel Xeon)."]}}